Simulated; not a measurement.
{"formula": "Fr3AlH6", "space_group": "Fm-3m", "property": "refractive index and optical absorption", "method": {"name": "r²SCAN by independent particles, moved to HSE06's gap, without excitons, local fields, phonons or spin–orbit coupling", "program": "dft", "known_error": "In our tests on 54 crystals with direct gaps over 1.2 eV, it missed the refractive index measured below the gap by 3% on average, while Abbe numbers were about a quarter too high, and absorption near the edge was often only half the measured."}, "notes": ["The onsets share the error of HSE06's gap. In our tests on 150 semiconductors to which it gave 1 to 4 eV, HSE06 missed the measured gap by 0.3 eV on average, and was up to about 1 eV too narrow in ionic ones.", "The remaining notes are on the crystal's structure and ground state.", "Nearly all the compounds of Fr from which the hull is built are copies of like elements' compounds, so a missing competing phase is likelier than usual.", "The gap in r²SCAN is typically 20 to 30% too narrow, by our tests."], "values": {"refractive_index_at_long_wavelengths": 1.87, "electronic_permittivity": 3.5, "refractive_index_at_589_nm": 1.92, "abbe_number": 22, "onset_of_direct_absorption_at_1_per_μm_eV": 4.0, "onset_above_band_gap_eV": 0.96, "onset_of_direct_absorption_at_10_per_μm_eV": 4.41, "direct_absorption_at_589_nm_per_μm": 0, "efficiency_of_an_ideal_solar_cell_0.5_μm_thick_by_direct_absorption_percent": 0.2}, "structure": {"cell": {"a": 9.382}, "sites": [["Fr", "4a", 0, 0, 0], ["Fr", "8c", 0.25, 0.25, 0.25], ["Al", "4b", 0.5, 0.5, 0.5], ["H", "24e", 0.3106, 0, 0]], "relaxed_in": "r²SCAN", "starting_structure": "a guess, made by putting other elements into another crystal's structure, with its cell estimated from like compounds, by learned potentials and a fit to DFT's volumes"}, "ground_state": {"method": "r²SCAN", "program": "dft", "energy_above_hull_meV_per_atom": 11, "magnetic_order": "none"}, "notes_on_the_results": {"notes": ["Every transition is moved up by 0.50 eV, which makes the least direct gap 3.70 eV, as in HSE06. The band gap in HSE06 is 3.04 eV, and without phonons nothing is absorbed between the two.", "The transition across r²SCAN's least direct gap, at X, is forbidden or nearly so: its Kane energy 2|p|²/m is under 0.01 eV. The first transition at that point whose mean Kane energy is 1 eV or more lies 1.30 eV higher.", "Direct absorption that is under 1 per μm, but can still matter in a thick piece, begins at the least direct gap of 3.70 eV.", "Up to 11 eV, the mean ε₂, smoothed by 0.1 eV, has peaks of 1.0 at 4.5 eV, 3.4 at 5.2 eV, 5.2 at 6.2 eV and 4.2 at 8.1 eV.", "Sunlight (AM1.5G) offers 1.6 mA/cm² above the band gap of 3.04 eV, of which a film 500 nm thick on a mirror, with no reflection at its front, absorbs 0.1 by direct transitions. With only the radiative loss of a perfect absorber with that gap, a film's efficiency would be 0.2%. With so indirect a gap a real film also absorbs with a phonon's help, as silicon does, and could be far more efficient.", "Spin–orbit coupling, which is left out, narrows the band gap by 0.12 eV, but hardly changes the least direct one.", "The remaining notes are on the crystal's structure and ground state.", "The crystal's relaxation began in space group Immm with 10 atoms in the primitive cell, and ended within 0.03 Å of the higher symmetry of space group Fm-3m."]}, "run_times": {"this_property": ["HSE06 single point with band energies (10 atoms, 48 k-points, bands at 7 k-points): 21 s on 16 vCPUs (Intel Xeon).", "r²SCAN single point with independent-particle optics, 2 runs (10 atoms, 72 k-points): 11 s (1 k-point for the optics, 19 empty bands) and 2.5 min (40 empty bands, k·p interpolation between the k-points) on 4 vCPUs (Intel Xeon).", "Together these used 16 vCPU-minutes."]}}